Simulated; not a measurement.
{"material": "amorphous Si₄₆Al₃₅Ca₁₉ oxynitride with 32% N", "family": "silicate glasses and oxynitrides", "design": {"base": "Si", "second": "Al", "second_percent": 35, "third": "Ca", "third_percent": 19, "fourth": null, "fourth_percent": 0, "nitrogen": 32}, "nominal_atomic_percent": {"Al": 14.53, "Ca": 7.89, "N": 18.72, "O": 39.78, "Si": 19.09}, "method": "One cell of this glass, which learned potentials quenched from the melt and DFT then relaxed. One cell's values scatter about the glass's. Springs kept the hot anions from pairing. So fast a quench leaves more disorder than a real glass has, and the composition may really crystallise or unmix. VASP then calculated the cells in r²SCAN+rVV10 at one k-point, without spin. A cell counts as relaxed if no force is over 0.15 eV/Å. A learned potential proposes how the ions follow a strain or a field, and directions in which it slides are pinned. That can leave one cell's modulus a fifth too high. The moduli are Voigt's averages, an upper bound. Neighbours are counted within 1.32 times the cation's usual distance to its three nearest anions, and their means are over the cations. The mean bond length averages each kind of bond's median. The formation energy is from the elements' crystals and molecules, whose runs had their own cutoff and k-meshes, with no correction. The electrons' responses are plain r²SCAN's. The spectrum is of independent electrons on a finer mesh, with the empty bands raised by HSE06's shift. Tauc's line is fitted where α is 30,000 to 200,000 per cm, and no gap is given where it ends well below the cells' lowest transitions. The index is at 633 nm, from ε∞ in a finite field, with that spectrum's dispersion.", "check_against_measurements": {"summary": "Against measurements on dense films and bulk glasses of oxides and oxynitrides, this method's mean error, and its root-mean-square error in a change, were: density 1% low and 5% (45 cases); Young's modulus 18% low and 21% (29 cases); index 1% high and 3% (34 cases); dielectric constant κ 3% low and 37% (76 cases); Tauc gap 13% low and 23% (31 cases, and 1 with no value). Over amorphous materials of all sorts, they were 1% high and 2% for 50 bond lengths, and 1% high and 13% for 53 coordination numbers. No formation energy or thermal conductivity was compared.", "properties": {"density": {"bar": "met", "least_change_taken_as_resolved": "12%"}, "Young's modulus": {"bar": "missed, with an error in a change of 21% (23% among films), against a bar of 11% and 64% for predicting no change", "least_change_taken_as_resolved": "26%"}, "refractive index": {"bar": "missed, with an error in a change of 4.1% among films, against a bar of 3.5% and 19% for predicting no change", "least_change_taken_as_resolved": "7%"}, "dielectric constant κ": {"bar": "missed, with an error in a change of 37% (45% among films), against a bar of 15% and 90% for predicting no change", "least_change_taken_as_resolved": "45%"}, "Tauc gap": {"bar": "missed, with an error in a change of 23%, against a bar of 9% and 39% for predicting no change", "least_change_taken_as_resolved": "26%"}, "mean bond length": {"bar": "missed, with an error in a change of 2.7% among films, against a bar of 2% and 22% for predicting no change", "least_change_taken_as_resolved": "4%"}, "mean coordination number": {"bar": "missed, with an error in a change of 13% (15% among films), against a bar of 10% and 69% for predicting no change", "least_change_taken_as_resolved": "17%"}}}, "atoms_in_the_cell": {"Al": 15, "Ca": 8, "N": 19, "O": 40, "Si": 19}, "density_g_per_cm3": 2.933, "youngs_modulus_gpa": 130.709, "mean_coordination": 4.548, "mean_bond_length_angstrom": 1.932, "formation_energy_ev_per_atom": -2.465, "static_dielectric_constant": 9.857, "refractive_index": 1.77, "tauc_gap_ev": 4.971, "bulk_modulus_gpa": 92.311, "shear_modulus_gpa": 51.704, "electronic_dielectric_constant": 3.067, "hse06_gap_between_levels_at_gamma_ev": 4.284, "failures": [], "structure_from_the_learned_potential": {"cubic_cell_side_angstrom": 10.743, "positions_angstrom": {"Al": [[6.962, 4.477, 2.003], [5.531, 2.676, 4.565], [4.307, 7.738, 9.588], [0.916, 10.124, 3.565], [5.002, 5.555, 7.14], [8.132, 5.321, 5.603], [4.277, 3.778, 10.003], [5.908, 6.665, 4.034], [4.864, 10.025, 3.962], [10.254, 4.315, 8.11], [1.583, 4.953, 1.688], [8.124, 1.056, 7.539], [6.028, 0.354, 6.007], [0.076, 2.336, 2.435], [6.009, 2.127, 0.191]], "Ca": [[9.944, 7.62, 1.772], [3.417, 1.583, 2.24], [0.105, 0.84, 6.225], [7.048, 5.836, 9.611], [6.745, 8.259, 6.736], [2.932, 0.453, 8.973], [2.914, 5.693, 4.612], [9.361, 9.309, 9.429]], "N": [[7.685, 2.614, 8.409], [4.441, 10.118, 5.751], [1.804, 10.02, 6.9], [9.333, 9.754, 0.93], [1.524, 3.069, 1.451], [2.21, 0.799, 4.416], [5.684, 5.721, 2.47], [4.621, 7.688, 0.713], [9.481, 4.646, 4.548], [0.743, 0.268, 10.331], [7.034, 3.699, 0.206], [6.828, 10.493, 7.673], [2.576, 7.226, 9.132], [6.805, 3.165, 3.286], [5.623, 0.942, 3.894], [5.926, 2.218, 6.297], [8.247, 0.441, 2.986], [1.355, 5.126, 10.647], [0.555, 5.965, 8.21]], "O": [[4.491, 5.361, 10.655], [10.546, 8.139, 6.687], [10.414, 3.184, 6.745], [9.567, 3.447, 2.042], [7.233, 9.79, 5.101], [1.543, 8.749, 4.513], [8.618, 0.985, 5.826], [4.725, 9.46, 9.212], [8.396, 5.685, 2.155], [7.259, 10.131, 10.264], [8.624, 7.494, 8.333], [5.286, 4.016, 8.478], [5.349, 1.146, 9.602], [9.161, 1.945, 10.532], [9.095, 4.554, 9.448], [7.422, 6.757, 4.949], [3.03, 5.773, 2.223], [4.527, 2.787, 0.737], [6.78, 9.126, 1.779], [5.416, 6.881, 8.321], [2.159, 7.209, 6.326], [3.242, 5.18, 7.276], [0.375, 2.868, 9.301], [9.744, 0.686, 8.304], [10.097, 10.072, 4.549], [6.735, 1.025, 1.309], [4.903, 6.192, 5.451], [9.291, 5.542, 6.926], [0.425, 0.661, 2.277], [3.813, 3.17, 4.365], [0.267, 5.649, 2.624], [0.953, 9.159, 1.97], [0.009, 7.565, 10.403], [10.601, 2.235, 4.226], [4.261, 10.08, 2.203], [6.762, 4.745, 6.739], [2.789, 2.948, 9.597], [5.178, 8.253, 3.492], [2.86, 1.71, 6.592], [1.544, 3.766, 5.116]], "Si": [[10.418, 1.364, 9.654], [2.566, 2.411, 5.1], [6.059, 10.457, 9.189], [9.915, 6.907, 7.545], [4.452, 6.087, 1.385], [8.554, 10.629, 4.553], [1.511, 3.445, 10.481], [1.116, 6.572, 9.834], [10.587, 3.543, 5.162], [6.939, 1.505, 2.948], [8.277, 3.211, 9.927], [0.181, 10.303, 1.058], [9.578, 4.832, 2.853], [7.796, 10.341, 1.318], [2.249, 6.36, 7.71], [5.19, 8.77, 1.853], [1.315, 8.612, 6.1], [6.414, 3.252, 7.493], [2.931, 0.082, 5.896]]}}, "structure_relaxed_by_dft": {"cubic_cell_side_angstrom": 10.702, "positions_angstrom": {"Al": [[6.912, 4.46, 1.993], [5.528, 2.664, 4.565], [4.276, 7.723, 9.541], [0.955, 10.064, 3.544], [4.984, 5.539, 7.125], [8.08, 5.303, 5.578], [4.259, 3.773, 9.951], [5.868, 6.656, 4.013], [4.788, 9.989, 3.946], [10.197, 4.283, 8.095], [1.573, 4.935, 1.692], [8.107, 1.072, 7.496], [6.037, 0.338, 5.945], [0.076, 2.31, 2.429], [5.988, 2.118, 0.2]], "Ca": [[9.925, 7.593, 1.794], [3.396, 1.589, 2.217], [0.124, 0.842, 6.206], [7.06, 5.923, 9.658], [6.628, 8.231, 6.676], [2.95, 0.511, 8.947], [2.882, 5.721, 4.592], [9.315, 9.275, 9.364]], "N": [[7.685, 2.639, 8.368], [4.446, 10.039, 5.756], [1.788, 9.968, 6.878], [9.316, 9.712, 0.917], [1.516, 3.047, 1.446], [2.24, 0.772, 4.399], [5.643, 5.704, 2.457], [4.588, 7.676, 0.698], [9.426, 4.62, 4.528], [0.764, 0.279, 10.287], [6.992, 3.7, 0.213], [6.832, 10.447, 7.633], [2.549, 7.215, 9.088], [6.783, 3.146, 3.271], [5.634, 0.912, 3.913], [5.907, 2.184, 6.291], [8.248, 0.43, 2.966], [1.353, 5.109, 10.611], [0.541, 5.925, 8.183]], "O": [[4.447, 5.348, 10.614], [10.473, 8.106, 6.679], [10.372, 3.165, 6.725], [9.526, 3.416, 2.029], [7.25, 9.725, 5.085], [1.561, 8.684, 4.491], [8.603, 0.994, 5.785], [4.706, 9.438, 9.163], [8.352, 5.665, 2.124], [7.233, 10.065, 10.224], [8.557, 7.44, 8.344], [5.264, 4.009, 8.444], [5.35, 1.153, 9.555], [9.115, 1.933, 10.49], [9.076, 4.571, 9.459], [7.388, 6.736, 4.905], [2.996, 5.793, 2.225], [4.498, 2.772, 0.73], [6.764, 9.072, 1.772], [5.396, 6.859, 8.311], [2.114, 7.155, 6.299], [3.231, 5.145, 7.252], [0.367, 2.866, 9.261], [9.716, 0.684, 8.263], [10.1, 10.014, 4.535], [6.716, 1.008, 1.308], [4.868, 6.23, 5.45], [9.219, 5.506, 6.914], [0.443, 0.637, 2.268], [3.816, 3.153, 4.352], [0.259, 5.62, 2.63], [0.993, 9.102, 1.938], [10.691, 7.54, 10.365], [10.585, 2.219, 4.212], [4.239, 10.075, 2.177], [6.697, 4.72, 6.665], [2.777, 2.927, 9.546], [5.12, 8.231, 3.469], [2.839, 1.689, 6.584], [1.547, 3.753, 5.099]], "Si": [[10.379, 1.362, 9.618], [2.57, 2.396, 5.088], [6.051, 10.415, 9.135], [9.852, 6.864, 7.541], [4.413, 6.083, 1.378], [8.556, 10.571, 4.534], [1.504, 3.433, 10.441], [1.108, 6.551, 9.8], [10.547, 3.534, 5.146], [6.932, 1.485, 2.946], [8.244, 3.227, 9.9], [0.208, 10.25, 1.038], [9.526, 4.803, 2.835], [7.779, 10.292, 1.306], [2.229, 6.319, 7.687], [5.164, 8.752, 1.833], [1.285, 8.567, 6.079], [6.388, 3.24, 7.464], [2.936, 0.048, 5.891]]}}, "run_times": ["melt and quench on the learned potential PET-MAD-S 1.6 (with VASP's single points, to correct its pressure), 6 runs (97 to 101 atoms): 5,399 to 7,620 s each on 4 vCPUs (AMD EPYC, Intel Xeon).", "r²SCAN+rVV10 relaxation in VASP, 6 runs (97 to 101 atoms): 286 to 587 s each on 16 vCPUs (AMD EPYC, Intel Xeon).", "r²SCAN response to a field in VASP, 4 runs (99 to 101 atoms): 839 to 1,953 s each on 16 vCPUs (AMD EPYC, Intel Xeon).", "r²SCAN+rVV10 force constants in VASP, 4 runs (99 to 101 atoms): 468 to 1,291 s each on 16 vCPUs (AMD EPYC, Intel Xeon).", "r²SCAN+rVV10 elastic constants in VASP, 6 runs (97 to 101 atoms): 562 to 1,413 s each on 16 vCPUs (AMD EPYC, Intel Xeon).", "HSE06 levels in VASP, 4 runs (99 to 101 atoms): 160 to 707 s each on 16 vCPUs (AMD EPYC).", "r²SCAN optical spectrum in VASP, 4 runs (99 to 101 atoms): 376 to 1,486 s each on 16 vCPUs (AMD EPYC, Intel Xeon)."]}